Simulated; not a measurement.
{"formula": "Ba2Ru3O8", "space_group": "C2/m", "property": "a calculation that gave no result", "of": {"calculation": "magnetocrystalline anisotropy", "settings": {"functional": "r2SCAN", "self-consistent": false}}, "method": {"name": "magnetocrystalline anisotropy, for the crystal as relaxed in r²SCAN", "program": "dft"}, "notes": ["The remaining notes are on the crystal's structure and ground state.", "r²SCAN can choose the wrong magnetic order, or give one to a crystal that really has none."], "caution": "The crystal's structure or ground state is in some doubt; see the notes after the results.", "structure": {"cell": {"a": 12.1, "b": 6.38, "c": 5.374, "beta": 110.41}, "sites": [["Ba", "4i", 0.2828, 0, 0.822], ["Ru", "2a", 0, 0, 0], ["Ru", "4h", 0, 0.2553, 0.5], ["O", "4i", 0.0884, 0, 0.3999], ["O", "4i", 0.402, 0, 0.5134], ["O", "8j", 0.0894, 0.2137, 0.8784]], "relaxed_in": "r²SCAN", "starting_structure": "a calculated one from the Alexandria database"}, "ground_state": {"method": "r²SCAN", "program": "dft", "energy_above_hull_meV_per_atom": 67, "magnetic_order": "antiferromagnetic"}, "notes_on_the_results": {"notes": ["The anisotropy is not settled, since second variation couldn't be solved, and self-consistent runs alone aren't made for an order of so low a symmetry. The finest k-mesh has 40 points, with a smearing of 0.05 eV.", "The remaining notes are on the crystal's structure and ground state.", "In its magnetic order, a distortion strains the crystal by up to 0.4% and shifts atoms by up to 0.03 Å, which is averaged out in the structure that is given.", "Without a U, the gap in r²SCAN of a compound with moments on an open d shell can be several times too narrow.", "The ground state leaves out spin–orbit coupling, which is strong on Ru, and can change or remove the moments, and with them the order and any gap."]}, "run_times": {"this_calculation": ["r²SCAN single point with force-theorem magnetic anisotropy, stopped by an error (26 atoms, 40 k-points, spin-polarised): 63 s on 16 vCPUs (AMD EPYC).", "r²SCAN single point (26 atoms, 40 k-points, spin-polarised): 28 s on 16 vCPUs (AMD EPYC).", "pymatgen, Ewald sums of magnetic dipoles: 1 s on 4 vCPUs (AMD EPYC).", "Together these used 24 vCPU-minutes."]}}